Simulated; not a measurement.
{"material": "amorphous SiO₂/largely crystalline HfO₂ with an oxide layer of 75% Sn and 25% Lu", "family": "dipole layers between amorphous silica and largely crystalline hafnia", "design": {"dopant": "Lu", "codopant": "Sn", "share": 75}, "added_cations_1e14_per_cm2": {"Lu": 1.81, "Sn": 5.44}, "method": "Learned potentials made this structure. NEP89 quenched the two films, and PET-MAD relaxed them, and then, with every mass set to 25 u, melted the middle of the stack at 5000 K, held it at 3200 K for 4.5 ps, cooled it to 1400 K in 9 ps and then to 100 K, and relaxed it. r²SCAN at 500 eV (PAW, Γ point, dipole correction) then relaxed it for up to 12 steps, towards 0.12 eV/Å. Atoms tagged 0 stayed where the potentials put them, and those tagged 2 moved as one body. The undoped stacks' and crystalline oxides' values were calculated beforehand in the DFT code, with the same PAW files. A threshold shift is the vacuum step of a blank, which is the same stack with a layer of HfO₂, less this stack's.", "check_against_measurements": "This method missed its check: for six elements, differences between mean shifts were 0.32 V off, where 0.25 was allowed and predicting no change gives 0.44. That supports a large change's direction, and not its size. The other quantities are unchecked. No measured shift was compared for Lu. No measured shift was compared for Sn.", "limits": "There is no silicon channel, gate metal or fixed charge, and the layer was put at the interface by hand. The potentials have no explicit long-range electrostatics. PET-MAD's energies favour large dipoles more than r²SCAN's do, so it probably exaggerates differences between layers. The slab's free faces can set its gap. The melt's height is fixed by an assumed volume for each oxide, which the added thickness mostly repeats.", "note": "This is one small glass. Its step scatters from glass to glass by 0.6 to 1.2 V, depending on the layer, so only the mean of many is a prediction. A state's shares are as the DFT code divides it among the atoms, and another division would give other shares.", "zero_of_the_shifts": "The blank only adds HfO₂ to HfO₂, which should shift nothing, yet its vacuum step lies 0.26 ± 0.05 V from that of the stack with no layer, for an unknown cause. So the zero of these shifts is unsure by about that much, and those from the blank were mostly more negative than the measured ones. This layer's mean shift is negative from the blank and positive from the stack with no layer, so the calculation doesn't show which way it moves a threshold.", "threshold_shift_of_all_cells_V": {"mean": -0.09, "standard_error": 0.071, "cells": 122, "mean_from_the_stack_with_no_layer": 0.162}, "r2SCAN": {"vacuum_step_hafnia_less_silica_eV": -1.766, "slab_gap_eV": 2.94, "highest_filled_state_shares": {"Si": 0.0, "O": 0.95, "Hf": 0.03, "Sn": 0.01, "Lu": 0.02}, "lowest_empty_state_shares": {"Si": 0.04, "O": 0.57, "Hf": 0.03, "Sn": 0.35, "Lu": 0.0}, "threshold_shift_V": 0.518, "largest_force_left_eV_per_angstrom": 0.092, "dopants": {"Lu": {"effective_coordination_number": 5.82, "oxygen_bond_angstrom": 2.259, "share_of_its_oxygens_on_Si": 0.08, "share_of_its_oxygens_on_Hf": 0.92}, "Sn": {"effective_coordination_number": 4.95, "oxygen_bond_angstrom": 2.032, "share_of_its_oxygens_on_Si": 0.54, "share_of_its_oxygens_on_Hf": 0.46}}, "Si_O_Si_bridges": 39, "oxygens_on_one_Si": 18, "O_O_bonds": 0}, "structure_from_the_learned_potentials": {"cell_angstrom": [10.5, 10.5, 29.0], "elements": "Si O O O O O O Si O Si O O Si O Si Si O O O O O O O Si O Si Si Si O Si O O Si O Si O O O Si Si O O O O O O Si Si O O O O O O Si Si O O O O O Si Si O O O O Si O Si O Si Hf O O Hf O O Hf Hf Hf O O Hf O O Hf O O O O O O Hf Hf O O Hf O O O O O O O O Hf O O Hf O O Hf Hf O O Hf O O O O O O Hf O Hf O O O Hf O O O Hf Hf Hf Hf O O O O O Hf Hf O O O Sn Lu Sn O O O Sn O O Sn O Sn O O O O Lu Sn O O", "tags": "11101010101011101001100101010110001111101001011000011100110100110100000121111222111222112121221211121112111222122122121122212111121221212121222211111111111111111111111", "positions_angstrom": [[8.189, 2.923, 13.479], [1.75, 0.086, 10.623], [8.04, 4.544, 13.346], [4.388, 4.452, 6.042], [3.054, 8.553, 11.564], [7.135, 4.186, 5.974], [9.295, 1.995, 10.442], [8.097, 5.47, 6.35], [5.514, 9.844, 14.031], [2.338, 1.19, 5.786], [6.635, 1.518, 9.758], [5.652, 2.505, 7.419], [5.659, 7.446, 9.614], [7.022, 6.562, 9.806], [0.308, 5.831, 15.58], [0.326, 8.301, 8.411], [3.501, 1.007, 12.39], [5.387, 7.601, 8.019], [7.51, 8.94, 6.952], [8.218, 9.306, 11.85], [2.936, 6.231, 12.7], [2.685, 3.723, 7.754], [7.8, 0.941, 7.543], [0.173, 2.869, 10.559], [9.202, 10.196, 5.397], [7.738, 2.409, 10.587], [0.176, 9.542, 5.728], [3.88, 7.162, 11.772], [9.549, 5.746, 5.649], [2.537, 1.387, 11.164], [9.556, 8.371, 9.497], [5.148, 8.707, 5.757], [6.307, 1.23, 8.191], [0.181, 9.492, 7.343], [1.689, 9.017, 10.842], [6.58, 3.854, 16.584], [0.353, 8.679, 11.719], [5.14, 7.465, 12.797], [7.334, 5.152, 9.073], [5.132, 10.328, 6.014], [2.29, 3.391, 14.256], [1.743, 5.409, 5.814], [5.978, 4.854, 8.255], [4.411, 6.642, 10.335], [0.517, 6.892, 7.621], [3.231, 1.966, 9.769], [6.272, 2.359, 15.838], [0.481, 6.482, 6.047], [0.49, 7.967, 5.261], [2.345, 2.781, 5.328], [3.814, 0.568, 5.468], [5.827, 8.856, 10.423], [1.634, 8.365, 9.363], [10.346, 4.401, 10.961], [2.765, 4.144, 6.184], [6.256, 7.944, 6.689], [7.6, 3.97, 10.134], [7.432, 2.29, 14.723], [8.501, 5.274, 7.925], [1.318, 2.366, 11.605], [6.557, 0.323, 5.351], [7.849, 10.387, 6.282], [3.598, 3.684, 15.15], [8.95, 6.865, 11.689], [1.267, 0.123, 5.156], [0.811, 2.724, 9.095], [5.297, 0.058, 7.639], [2.272, 2.344, 8.499], [1.971, 1.234, 7.369], [5.749, 4.013, 6.865], [7.004, 6.656, 6.07], [9.354, 8.316, 11.146], [9.999, 2.198, 23.408], [7.204, 0.374, 20.109], [7.264, 4.117, 20.061], [0.616, 5.538, 19.695], [10.465, 4.319, 16.134], [3.601, 3.947, 23.835], [2.159, 7.446, 22.313], [4.75, 5.696, 23.401], [5.775, 5.861, 19.722], [1.579, 0.852, 14.809], [7.024, 9.256, 17.978], [9.997, 5.698, 23.417], [5.999, 5.696, 21.816], [6.041, 0.445, 23.783], [0.748, 2.139, 19.736], [1.922, 3.881, 20.247], [8.85, 7.449, 23.844], [4.7, 0.448, 19.876], [8.853, 0.454, 23.843], [1.776, 6.513, 15.945], [8.85, 3.946, 23.838], [4.748, 9.193, 23.407], [8.514, 0.327, 17.934], [0.749, 9.191, 21.832], [7.718, 2.234, 18.357], [8.304, 4.209, 18.354], [2.41, 8.905, 14.41], [0.792, 3.949, 23.781], [9.081, 9.449, 16.503], [7.077, 7.47, 20.205], [7.097, 5.93, 17.995], [3.277, 9.194, 22.019], [4.518, 7.434, 19.843], [1.737, 9.436, 17.872], [0.644, 9.315, 19.668], [8.528, 2.199, 22.019], [0.793, 0.448, 23.782], [7.414, 7.448, 22.31], [10.006, 3.685, 19.344], [3.601, 7.446, 23.834], [10.0, 9.197, 23.419], [8.5, 7.602, 17.52], [8.528, 9.2, 22.032], [3.273, 5.696, 22.018], [5.669, 9.385, 16.292], [0.756, 2.197, 21.826], [4.565, 5.643, 17.93], [4.55, 9.194, 18.06], [0.747, 5.701, 21.83], [3.28, 2.195, 22.025], [6.042, 3.953, 23.782], [6.005, 2.122, 19.66], [3.602, 0.444, 23.838], [5.856, 9.152, 19.728], [0.361, 5.84, 13.952], [4.756, 3.979, 19.931], [4.8, 2.532, 15.066], [7.415, 0.449, 22.315], [1.533, 7.487, 20.016], [8.526, 5.699, 22.029], [6.041, 7.442, 23.778], [3.377, 0.14, 14.22], [7.412, 3.949, 22.31], [3.444, 0.521, 18.275], [4.748, 2.196, 23.414], [9.439, 8.744, 18.914], [6.002, 2.202, 21.831], [9.721, 6.885, 16.125], [0.791, 7.448, 23.791], [6.002, 9.192, 21.825], [2.163, 3.946, 22.309], [2.164, 0.445, 22.311], [4.326, 7.588, 16.033], [10.154, 1.296, 16.546], [4.38, 5.163, 14.884], [0.586, 2.595, 15.201], [0.606, 9.839, 15.999], [6.324, 9.019, 12.356], [2.105, 2.115, 18.304], [2.966, 3.759, 16.593], [4.676, 2.19, 18.104], [9.668, 5.292, 12.535], [6.851, 7.556, 16.007], [3.926, 0.114, 16.178], [3.335, 3.877, 18.498], [6.507, 0.854, 16.513], [3.104, 6.977, 14.538], [7.453, 2.255, 12.174], [1.974, 0.375, 20.176], [9.798, 2.695, 13.64], [9.486, 6.012, 18.636], [3.129, 7.379, 18.108], [5.757, 5.86, 16.313], [2.049, 5.514, 18.396], [9.993, 0.648, 19.308]]}, "structure_after_r2SCAN": {"cell_angstrom": [10.5, 10.5, 29.0], "elements": "Si O O O O O O Si O Si O O Si O Si Si O O O O O O O Si O Si Si Si O Si O O Si O Si O O O Si Si O O O O O O Si Si O O O O O O Si Si O O O O O Si Si O O O O Si O Si O Si Hf O O Hf O O Hf Hf Hf O O Hf O O Hf O O O O O O Hf Hf O O Hf O O O O O O O O Hf O O Hf O O Hf Hf O O Hf O O O O O O Hf O Hf O O O Hf O O O Hf Hf Hf Hf O O O O O Hf Hf O O O Sn Lu Sn O O O Sn O O Sn O Sn O O O O Lu Sn O O", "tags": "11101010101011101001100101010110001111101001011000011100110100110100000121111222111222112121221211121112111222122122121122212111121221212121222211111111111111111111111", "positions_angstrom": [[8.264, 2.854, 13.427], [1.791, 0.065, 10.623], [8.089, 4.484, 13.37], [4.388, 4.452, 6.042], [3.125, 8.519, 11.507], [7.135, 4.186, 5.974], [9.306, 1.955, 10.426], [8.097, 5.47, 6.35], [5.598, 9.757, 13.92], [2.338, 1.19, 5.786], [6.639, 1.497, 9.756], [5.652, 2.505, 7.419], [5.69, 7.413, 9.585], [7.049, 6.538, 9.811], [0.422, 5.687, 15.417], [0.326, 8.301, 8.411], [3.602, 0.998, 12.3], [5.387, 7.601, 8.019], [7.51, 8.94, 6.952], [8.293, 9.282, 11.836], [2.975, 6.153, 12.568], [2.685, 3.723, 7.754], [7.8, 0.941, 7.543], [0.184, 2.83, 10.538], [9.202, 10.196, 5.397], [7.752, 2.384, 10.563], [0.176, 9.542, 5.728], [3.926, 7.104, 11.684], [9.549, 5.746, 5.649], [2.582, 1.378, 11.127], [9.573, 8.341, 9.496], [5.148, 8.707, 5.757], [6.307, 1.23, 8.191], [0.181, 9.492, 7.343], [1.751, 8.993, 10.804], [6.663, 3.728, 16.402], [0.427, 8.615, 11.682], [5.197, 7.378, 12.708], [7.343, 5.131, 9.068], [5.132, 10.328, 6.014], [2.41, 3.269, 14.058], [1.743, 5.409, 5.814], [5.978, 4.854, 8.255], [4.436, 6.593, 10.252], [0.517, 6.892, 7.621], [3.256, 1.966, 9.737], [6.359, 2.218, 15.702], [0.481, 6.482, 6.047], [0.49, 7.967, 5.261], [2.345, 2.781, 5.328], [3.814, 0.568, 5.468], [5.868, 8.827, 10.382], [1.663, 8.37, 9.32], [10.349, 4.369, 10.898], [2.765, 4.144, 6.184], [6.256, 7.944, 6.689], [7.62, 3.945, 10.116], [7.595, 2.136, 14.67], [8.501, 5.274, 7.925], [1.347, 2.338, 11.566], [6.557, 0.323, 5.351], [7.849, 10.387, 6.282], [3.734, 3.56, 14.927], [8.969, 6.849, 11.716], [1.267, 0.123, 5.156], [0.805, 2.698, 9.07], [5.297, 0.058, 7.639], [2.272, 2.344, 8.499], [1.971, 1.234, 7.369], [5.749, 4.013, 6.865], [7.004, 6.656, 6.07], [9.416, 8.279, 11.138], [10.201, 2.059, 23.139], [7.406, 0.238, 19.837], [7.468, 3.988, 19.801], [0.785, 5.401, 19.445], [10.587, 4.177, 15.986], [3.803, 3.808, 23.566], [2.36, 7.307, 22.044], [4.951, 5.556, 23.132], [5.965, 5.718, 19.468], [1.676, 0.738, 14.59], [7.178, 9.099, 17.737], [10.199, 5.558, 23.148], [6.201, 5.557, 21.547], [6.243, 0.306, 23.514], [0.918, 2.002, 19.464], [2.124, 3.728, 19.982], [9.051, 7.31, 23.575], [4.901, 0.328, 19.637], [9.054, 0.315, 23.574], [1.868, 6.397, 15.797], [9.052, 3.807, 23.57], [4.95, 9.054, 23.138], [8.679, 0.197, 17.697], [0.95, 9.052, 21.563], [7.905, 2.115, 18.096], [8.498, 4.081, 18.089], [2.494, 8.786, 14.288], [0.994, 3.81, 23.512], [9.22, 9.311, 16.266], [7.28, 7.328, 19.928], [7.269, 5.79, 17.728], [3.478, 9.055, 21.75], [4.712, 7.288, 19.62], [1.891, 9.288, 17.642], [0.801, 9.184, 19.416], [8.73, 2.06, 21.75], [0.994, 0.308, 23.512], [7.616, 7.309, 22.041], [10.199, 3.558, 19.084], [3.802, 7.306, 23.565], [10.201, 9.058, 23.15], [8.63, 7.467, 17.309], [8.729, 9.061, 21.763], [3.475, 5.557, 21.749], [5.791, 9.249, 16.092], [0.957, 2.058, 21.557], [4.73, 5.516, 17.703], [4.693, 9.062, 17.861], [0.949, 5.561, 21.561], [3.481, 2.056, 21.756], [6.244, 3.813, 23.513], [6.195, 1.99, 19.395], [3.803, 0.305, 23.569], [6.033, 9.011, 19.481], [0.511, 5.664, 13.794], [4.953, 3.84, 19.684], [4.925, 2.394, 14.862], [7.617, 0.31, 22.046], [1.713, 7.354, 19.752], [8.728, 5.56, 21.76], [6.242, 7.303, 23.508], [3.483, 0.026, 14.065], [7.614, 3.81, 22.041], [3.592, 0.388, 18.072], [4.949, 2.057, 23.145], [9.605, 8.611, 18.671], [6.203, 2.063, 21.562], [9.791, 6.717, 15.885], [0.993, 7.309, 23.522], [6.204, 9.053, 21.556], [2.365, 3.806, 22.04], [2.366, 0.306, 22.042], [4.439, 7.458, 15.847], [10.293, 1.166, 16.345], [4.506, 5.041, 14.659], [0.721, 2.481, 15.006], [0.746, 9.689, 15.773], [6.41, 8.919, 12.281], [2.252, 1.971, 18.018], [3.11, 3.656, 16.372], [4.834, 2.065, 17.864], [9.673, 5.232, 12.477], [6.962, 7.425, 15.765], [4.026, -0.004, 16.004], [3.512, 3.742, 18.264], [6.596, 0.701, 16.36], [3.191, 6.864, 14.397], [7.467, 2.235, 12.144], [2.169, 0.243, 19.907], [9.88, 2.643, 13.495], [9.651, 5.892, 18.413], [3.275, 7.257, 17.91], [5.895, 5.717, 16.069], [2.217, 5.372, 18.167], [10.173, 0.505, 19.074]]}, "run_times": ["melt and quench of 2 cells with the learned potential PET-MAD, 64 runs (167 atoms): 2,305 to 6,877 s each on 4 vCPUs (AMD EPYC, Intel Xeon).", "r²SCAN relaxation, 128 runs (167 atoms): 154 to 1,148 s each on 16 vCPUs (AMD EPYC, Intel Xeon).", "HSE06 single point, 4 runs (167 atoms): 559 to 958 s each on 16 vCPUs (AMD EPYC, Intel Xeon)."]}